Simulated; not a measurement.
{"fragment": "cyclo[CCCHCHCH]", "formula": "C5H3", "covered_by": "O*, 12 in the cell, or 10.7 a nm²", "face": "Mo(110)", "about": "Part of a network of reactions for the thermal atomic layer deposition of Mo on itself. The slab was cut from the crystal at rev-vdW-DF2's lattice (a = 3.149 Å), and is 6.7 Å thick, with its lowest 50% of atoms held. In rev-vdW-DF2's tests of this slab with Cl, CO and an adatom, a finer k-mesh than the energies' moved an energy of adsorption by up to 0.03 eV (1.5%), a wider cell (where the site was the same) by 0.02 eV (0.8%), and more held layers by 0.02 eV (0.9%), where the percentages are of those energies' mean size. ", "method": "Plane-wave PAW DFT in our DFT code. rev-vdW-DF2 made the structures and vibrations, from starts that learned potentials proposed, and r²SCAN+rVV10, optB88-vdW and RPBE are single points on those structures. optB88-vdW is close kin to rev-vdW-DF2, so their agreement shows little. RPBE has no dispersion, so it binds large fragments too weakly, to the slab and to each other. A star marks what is adsorbed. Energies are electronic, with no zero-point energy unless they say so. PET-MAD ran with D3 dispersion. The slab is Mo64, with its lowest 32 atoms held, in a cell of 1.12 nm² by 25 Å, with a dipole correction. Its k-mesh is 2×2 shifted for structures and 3×3 for energies, which are extrapolated from a Gaussian smearing of 0.2 eV. Each energy had a search for lower electronic states. rev-vdW-DF2's also tested for a magnet, and the other methods have spin only where it found one. In a bond or a structure the slab's atoms are marked (s) and the layer's (l), and z is from the slab's highest atom under the layer alone. Atoms count as bonded within 1.22 times the sum of their covalent radii plus 0.1 Å, and hollows of different stacking aren't told apart. Wavenumbers are with the slab held still, so by the reduced mass the stretch of a bond to one of its atoms is too low, by up to about half where that atom is much the lighter. The layer is held still too, so the stretch of a heavy atom's bond to one of its light atoms can be several times too low. The layer's copies are spectators, and whatever the equation names is added to them. Every structure has that same count, which stay whole on the slab but are arranged anew, and its energy is taken against the layer alone, as its own search arranged it, which needn't be the lowest way. What is added can squeeze the spectators into the rest of a small cell, which can cost more than on a wide face at this coverage. Only a metal atom that is added, bare or in a complex, may bond to spectators, and not if one of its ligands is their like. Any other bond to one counts as another species, and so as another step. Whether such a layer would form, or last at a process's temperature, isn't tested here.", "the_layer_alone_in_rev-vdW-DF2": {"copies_by_their_bonds": {"O to 3 Mo": 11, "O to 4 Mo": 1}}, "known_errors": ["Against 9 binding energies of H, O and small molecules on Ru, Rh and Ir, derived from measurements, the mean absolute error was 0.33 eV (29% of the mean size) in rev-vdW-DF2, 0.49 (43%) in r²SCAN+rVV10, 0.33 (29%) in optB88-vdW and 0.29 (25%) in RPBE. In rev-vdW-DF2, all of them were too strong. RPBE's error is mostly that of NH₃ and two alkanes, which it binds too weakly or not at all. In rev-vdW-DF2, 7 differences between them of over 0.2 eV (0.61 on average) were 25% off, and 100% had the right sign. So rev-vdW-DF2 missed our pass mark (0.2 eV and 25%, with differences under 50% off and 85% right in sign). Trends between faces are barely tested. No measured case had a halogen, a precursor or a large ligand, or was on Mo or a compound.", "That check is of clean faces. Among spectators only two values were checked, water's binding among O on Ru and CO's barrier to burning among O on Rh (with 0.44 of a layer, against the measured 0.5), and the mean absolute error was 0.18 eV (20% of the mean size) in rev-vdW-DF2, 0.33 (37%) in r²SCAN+rVV10, 0.18 (21%) in optB88-vdW and 0.27 (30%) in RPBE. These are too few for a pass.", "A lower arrangement may exist. A fragment that is no step's reactant has seldom had such a start.", "Of 161 random states and tops on covered faces, a search twice as long from another seed found one lower by over 0.1 eV for 29 (18%), by 1.12 eV at most, and only a higher one for 25. It found one for 1 of the 2 that had none.", "In 14 random cases with no spin in the narrower cells, VASP's r²SCAN+rVV10 gave the saddles' heights over their two ends within 0.008 eV of this program's on average (1.0% of their mean size), and 0.04 eV at worst."], "search": "The learned potential PET-MAD relaxed 72 starts, and then 32 changes to the lowest. Some were set aside, as it bonded to a spectator (18 starts). Another learned potential relaxed the lowest again. DFT relaxed 5 of the proposed structures.", "reaction": "5 CH4(g) → cyclo[CCCHCHCH]* + 8.5 H2(g)", "its_energy_eV": {"covered": {"rev-vdW-DF2": 5.06, "r²SCAN+rVV10": 5.76, "optB88-vdW": 5.11, "RPBE": 6.62, "range": "1.56 eV, 28% of their mean size (0.70 eV without RPBE)", "signs": "agree"}, "clean": {"rev-vdW-DF2": 4.07, "r²SCAN+rVV10": 4.63, "optB88-vdW": 4.18, "RPBE": 5.71}}, "rise_from_the_clean_face_eV": {"rev-vdW-DF2": 0.99, "r²SCAN+rVV10": 1.13, "optB88-vdW": 0.93, "RPBE": 0.91, "range": "0.22 eV, 22% of their mean size (0.20 eV without RPBE)", "signs": "agree"}, "in_rev-vdW-DF2": {"bonded": "C to 3 Mo (×2)", "bonded_on_the_clean_face": "C to 3 Mo (×2); C to 1 Mo (×3)", "bonds_to_the_slab_Å": {"C1–Mo(s)": [2.15, 2.32, 2.33], "C2–Mo(s)": [2.15, 2.29, 2.3]}, "own_bonds_Å": {"C1–C2": 1.49, "C2–C3": 1.44, "C3–H4": 1.09, "C3–C5": 1.4, "C5–H6": 1.09, "C1–C7": 1.44, "C5–C7": 1.4, "C7–H8": 1.09}, "bader_charge_e": -0.93, "bader_charges_e": {"C1": -0.59, "C2": -0.57, "C3": 0.01, "H4": 0.08, "C5": -0.0, "H6": 0.06, "C7": -0.01, "H8": 0.09}, "work_function_eV": {"the_layer_alone": 5.94, "with_it": 5.52}, "wavenumbers_cm-1": "71 104 171 293 299 311 537 556 743 812 827 829 915 972 1054 1087 1092 1168 1264 1387 1404 3117 3133 3142", "to_the_nearest_spectators_Å": ["C2–O(l) 2.75", "C2–O(l) 2.78", "C1–O(l) 2.89"], "structure_Å": "C1 0.00 0.00 1.44; C2 -1.22 0.85 1.47; C3 -1.52 1.07 2.86; H4 -2.36 1.66 3.22; C5 -0.57 0.41 3.65; H6 -0.55 0.40 4.74; C7 0.35 -0.24 2.82; H8 1.20 -0.84 3.13; Mo(s) -1.60 -0.83 -0.03; Mo(s) 1.07 -0.77 -0.25; Mo(s) 0.25 1.76 -0.05; Mo(s) -2.46 1.73 -0.05; O(l) -2.10 3.43 1.08; O(l) -3.97 0.91 1.09; O(l) 2.33 -1.66 1.06"}, "run_times": ["a search for a fragment's layers with the learned potential PET-MAD (89 atoms): 1,288 s on 16 vCPUs (AMD EPYC).", "anneals by molecular dynamics, and relaxations with a learned potential, and not DFT (76 atoms): 125 s on one shared H100.", "relaxations with a learned potential, and not DFT, 2 runs (76 to 84 atoms): 2 s each on one shared H100.", "rev-vdW-DF2 relaxation of a slab in our DFT code, 10 runs (76 to 84 atoms): 40 to 495 s each on 16 vCPUs (AMD EPYC, Intel Xeon).", "rev-vdW-DF2 single point on a slab in our DFT code, with a search for lower electronic states, 4 runs (76 to 84 atoms): 20 to 546 s each on 16 vCPUs (AMD EPYC).", "a search for a fragment's poses with the learned potential PET-MAD (72 atoms): 297 s on 16 vCPUs (AMD EPYC).", "a search for a fragment's poses among spectators with the learned potential PET-MAD (84 atoms): 592 s on 16 vCPUs (Intel Xeon).", "r²SCAN+rVV10 single point on a slab in our DFT code, with a search for lower electronic states, 2 runs (76 to 84 atoms): 150 to 281 s each on 16 vCPUs (AMD EPYC).", "optB88-vdW single point on a slab in our DFT code, with a search for lower electronic states, 2 runs (76 to 84 atoms): 68 to 87 s each on 16 vCPUs (AMD EPYC, Intel Xeon).", "RPBE single point on a slab in our DFT code, with a search for lower electronic states, 2 runs (76 to 84 atoms): 35 to 113 s each on 16 vCPUs (AMD EPYC, Intel Xeon).", "rev-vdW-DF2 force constants of an adsorbate by finite differences in our DFT code, 2 runs (84 atoms): 397 to 705 s each on 16 vCPUs (AMD EPYC, Intel Xeon)."]}